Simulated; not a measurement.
{"formula": "Fe4O3F5", "space_group": "Imm2", "property": "effective masses", "method": {"name": "r²SCAN+U without spin–orbit coupling or phonons, as the bare bands' conductivity masses, averaged over each edge's carriers at 300 K", "program": "The DFT code and BoltzTraP2 26.3.1"}, "notes": ["A carrier's mass is the harmonic mean over directions.", "The distance to the next band is the least at one k-point, among the states within 0.1 eV of the edge.", "A density-of-states mass is that of one band with both spins which would hold as many carriers.", "The moments are held in their order, which a real crystal may have lost at 300 K. Another order, even of nearly the same energy, can halve or double a heavy mass.", "Values are capped at 50 mₑ. A heavier mass is only rough, and the interpolation's noise can make it far too light.", "These masses can depend strongly on the U, and with the same U two codes differed by a quarter in one of our tests. Real carriers in such a crystal may hop as small polarons, which are left out.", "Coordinates of k are in the reciprocal axes of the conventional cell.", "The remaining notes are on the crystal's structure and ground state.", "In our tests on five chlorides and bromides, the gap in r²SCAN with a U was up to 1.5 eV too narrow. We have tested no fluoride, whose gap may be several eV too narrow.", "r²SCAN+U can choose the wrong magnetic order, or give one to a crystal that really has none."], "caution": "Some of these results are doubtful; see the notes after them.", "structure": {"cell": {"a": 6.091, "b": 6.915, "c": 6.406}, "sites": [["Fe", "2a", 0, 0, 0], ["Fe", "2b", 0, 0.5, 0.461], ["Fe", "4c", 0.2386, 0, 0.5015], ["O", "2a", 0, 0, 0.2949], ["O", "2a", 0, 0, 0.7004], ["O", "2b", 0, 0.5, 0.1673], ["F", "2b", 0, 0.5, 0.7745], ["F", "8e", 0.2393, 0.2037, 0.9893]], "relaxed_in": "r²SCAN+U (U = 2.5 eV on Fe)", "starting_structure": "a calculated one from the Materials Project"}, "values": {"electron_mass_mₑ": 23, "electron_masses_by_direction_mₑ": {"along a": 8.1, "along b": "over 50", "along c": "over 50"}, "electron_density_of_states_mass_mₑ": 18, "effective_density_of_conduction_states_at_300_K_per_cm3": 1.9e+21, "conduction_bottom_at": "zone-boundary point k = (0.5, 0.5, 0.5)", "distance_to_the_next_conduction_band_of_its_spin_eV": 0.18, "distance_to_the_conduction_bottom_of_the_other_spin_eV": 0.12, "hole_mass_mₑ": 12, "hole_masses_by_direction_mₑ": {"along a": 4.5, "along b": 28, "along c": "over 50"}, "hole_density_of_states_mass_mₑ": 13, "effective_density_of_valence_states_at_300_K_per_cm3": 1.1e+21, "valence_top_at": "zone-boundary point k = (0.5, 0, 0.5)", "distance_to_the_next_valence_band_of_its_spin_eV": 0.9, "distance_to_the_valence_top_of_the_other_spin_eV": 0.96}, "ground_state": {"method": "r²SCAN+U", "program": "dft", "energy_above_hull_meV_per_atom": 37, "magnetic_order": "ferrimagnetic"}, "notes_on_the_results": {"notes": ["The conduction band comes within 0.02 eV of its bottom at the zone-boundary point k = (0.5, 0, 0.5) too.", "Electrons, whose edge lies at the zone-boundary point k = (0.5, 0.5, 0.5): 8.11 mₑ along a, 150 along b and 580 along c, with a harmonic mean of 22.8. Their band comes within 0.02 eV of that edge at the zone-boundary point k = (0.5, 0, 0.5), where the gap counts as direct. Their density-of-states mass, that of one band with both spins which would hold as many carriers as all their valleys do, is 18.2 mₑ. At the edge's own wavevector, the next band of its spin lies 0.29 eV higher. Among the states within 0.1 eV of the edge, that vertical distance falls to about 0.18 eV. The other spin's edge lies about 0.12 eV higher.", "Holes, whose edge lies at the zone-boundary point k = (0.5, 0, 0.5): 4.51 mₑ along a, 27.8 along b and 950 along c, with a harmonic mean of 11.6. Their density-of-states mass, that of one band with both spins which would hold as many carriers as all their valleys do, is 12.7 mₑ. At the edge's own wavevector, the next band of its spin lies 1.86 eV lower. Among the states within 0.1 eV of the edge, that vertical distance falls to about 0.90 eV. The other spin's edge lies about 0.96 eV lower."], "on_the_method": {"known_error": "We have no test on magnets or on bands as narrow as its electrons' and holes', whose masses depend strongly on the functional and the U, and whose real carriers often hop as small polarons."}}, "run_times": {"this_property": ["r²SCAN+U single point with band energies, 4 runs (12 atoms, 288 k-points, spin-polarised): from 19 s (bands at 262 k-points) to 24 s (bands at 320 k-points) on 16 vCPUs, summing to 87 s.", "BoltzTraP2, band interpolation and Boltzmann transport (12 atoms, 7 bands, 299 irreducible k-points): 6 s on 4 vCPUs (AMD EPYC).", "Together these used 24 vCPU-minutes."]}}